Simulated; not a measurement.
{"formula": "Cs2AgSbI6", "space_group": "Fm-3m", "property": "refractive index and optical absorption", "method": {"name": "r²SCAN+rVV10 by independent particles, moved to HSE06's gap, without excitons, local fields, phonons or spin–orbit coupling", "program": "dft", "known_error": "In our tests on 54 crystals with direct gaps over 1.2 eV, it missed the refractive index measured below the gap by 3% on average, while Abbe numbers were about a quarter too high, and absorption near the edge was often only half the measured."}, "notes": ["The onsets share the error of HSE06's gap. In our tests on 80 compounds of Cu or Ag, HSE06 missed the measured gap by 0.35 eV on average, and was usually too narrow.", "Coordinates of k are in the reciprocal axes of the conventional cell.", "The remaining notes are on the crystal's structure and ground state.", "r²SCAN+rVV10 puts Cu's and Ag's filled d levels too high, so such a compound's gap is typically 1 to 2 eV too narrow, and can close."], "caution": "Some of these results are doubtful; see the notes after them.", "structure": {"cell": {"a": 11.904}, "sites": [["Cs", "8c", 0.25, 0.25, 0.25], ["Ag", "4a", 0, 0, 0], ["Sb", "4b", 0.5, 0.5, 0.5], ["I", "24e", 0.2481, 0, 0]], "relaxed_in": "r²SCAN+rVV10", "starting_structure": "a calculated one from the Materials Project"}, "values": {"refractive_index_at_long_wavelengths": 2.62, "electronic_permittivity": 6.85, "refractive_index_at_589_nm": 3.75, "abbe_number": null, "onset_of_direct_absorption_at_1_per_μm_eV": 2.01, "onset_above_band_gap_eV": 1.16, "onset_of_direct_absorption_at_10_per_μm_eV": 2.02, "direct_absorption_at_589_nm_per_μm": 23, "efficiency_of_an_ideal_solar_cell_0.5_μm_thick_by_direct_absorption_percent": 7.0}, "ground_state": {"method": "r²SCAN+rVV10", "program": "dft", "energy_above_hull_meV_per_atom": 14, "magnetic_order": "none"}, "notes_on_the_results": {"notes": ["Every transition is moved up by 0.36 eV, which makes the least direct gap 2.01 eV, as in HSE06. The band gap in HSE06 is 0.85 eV, and without phonons nothing is absorbed between the two.", "The transition across r²SCAN+rVV10's least direct gap, at a point near k = (0.67, 0.47, 0.36), is allowed: its Kane energy 2|p|²/m is 2.22 eV, as a mean over polarisations.", "Up to 9 eV, the mean ε₂, smoothed by 0.1 eV, has peaks of 8.7 at 2.3 eV, 10 at 3.0 eV and 6.3 at 7.0 eV.", "Light of 589 nm lies above the direct gap, so the index there is the real part of a complex one, which we haven't tested and which can change fast with the wavelength. The index doesn't rise from 656 nm to 486, where it is 3.44 and 2.82, so it has no Abbe number.", "Sunlight (AM1.5G) offers 52.3 mA/cm² above the band gap of 0.85 eV, of which a film 500 nm thick on a mirror, with no reflection at its front, absorbs 14.3 by direct transitions. With only the radiative loss of a perfect absorber with that gap, a film's efficiency would be 7.0%. With so indirect a gap a real film also absorbs with a phonon's help, as silicon does, and could be far more efficient.", "Spin–orbit coupling, which is left out, narrows the least direct gap by 0.17 eV, and may move the onsets by as much."]}, "run_times": {"this_property": ["HSE06 single point with band energies (10 atoms, 4×4×4 k-mesh, bands at 1 k-point): 66 s on 16 vCPUs (Intel Xeon).", "HSE06 single point (10 atoms, 4×4×4 k-mesh): 23 s on 16 vCPUs (Intel Xeon).", "r²SCAN+rVV10 single point with independent-particle optics (10 atoms, 5×5×5 k-mesh, 147 bands, k·p interpolation between the k-points): 47 s on 4 vCPUs (Intel Xeon).", "r²SCAN+rVV10 single point with independent-particle optics (10 atoms, 5×5×5 k-mesh, 1 k-point for the optics, 23 empty bands): 32 s on 4 vCPUs (Intel Xeon).", "Together these used 29 vCPU-minutes."]}}